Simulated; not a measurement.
{"formula": "Mg6Ni16As7", "space_group": "Fm-3m", "property": "shifts of the vibrations at Γ with pressure", "method": {"name": "harmonic modes at Γ, from force constants by perturbation theory in r²SCAN, in cells with 2% less and more volume, with the shape and atoms relaxed", "program": "The DFT code, with our own scripts for the modes and their slopes", "known_error": "In our only test on a metal, Sb, the slope was nearly twice the measured one, while in 14 insulators without moments, half of 62 measured slopes, all under 10 cm⁻¹ per GPa, were met within 0.4."}, "notes": ["A Grüneisen parameter is −d ln ν/d ln V, and a slope is that times the frequency over the bulk modulus, both at zero pressure and 0 K.", "In our tests, two codes' Grüneisen parameters differed by up to 0.15 for lines above 170 cm⁻¹, and mostly by up to 0.4 for those from 90 to 150, and none under 90 was compared. For a line near 90 cm⁻¹ that pressure softens fast, they were −5.9 and −4.4.", "In our tests on 20 non-magnetic metals in r²SCAN, 1.5 times the k-points along each axis changed the highest line's Grüneisen parameter by 3% or less in 18, and by 10 and 14% in the other two.", "The k-points can move a metal's low modes far: in our tests a denser mesh raised one by half in one metal, and made a large imaginary one real in another."], "caution": "Some of these results are doubtful; see the notes after them.", "structure": {"cell": {"a": 11.432}, "sites": [["Mg", "24e", 0.2999, 0, 0], ["Ni", "32f", 0.1183, 0.1183, 0.1183], ["Ni", "32f", 0.332, 0.332, 0.332], ["As", "4a", 0, 0, 0], ["As", "24d", 0, 0.25, 0.25]], "relaxed_in": "r²SCAN", "starting_structure": "a calculated one from the Materials Project"}, "values": {"highest_mode_slope_cm-1_per_GPa": 4.7, "highest_mode_gruneisen_parameter": 2.3, "least_gruneisen_parameter_of_modes_from_50_cm-1": 1.33, "modes": [{"frequency_cm-1": 89, "symmetry": "T2u", "allowed_in": "neither Raman nor infrared", "gruneisen_parameter": 1.6, "slope_cm-1_per_GPa": 0.9, "kinetic_energy_and_motion": "Ni 54%, As 46%"}, {"frequency_cm-1": 104, "symmetry": "T1g", "allowed_in": "neither Raman nor infrared", "gruneisen_parameter": 3.3, "slope_cm-1_per_GPa": 2.3, "kinetic_energy_and_motion": "Ni 100%"}, {"frequency_cm-1": 106, "symmetry": "Eu", "allowed_in": "neither Raman nor infrared", "gruneisen_parameter": 3.2, "slope_cm-1_per_GPa": 2.3, "kinetic_energy_and_motion": "Ni 86%; stretches Ni–As"}, {"frequency_cm-1": 115, "symmetry": "Eg", "allowed_in": "Raman", "gruneisen_parameter": 3.0, "slope_cm-1_per_GPa": 2.3, "kinetic_energy_and_motion": "Ni 74%, Mg 26%"}, {"frequency_cm-1": 119, "symmetry": "T2g", "allowed_in": "Raman", "gruneisen_parameter": 1.6, "slope_cm-1_per_GPa": 1.3, "kinetic_energy_and_motion": "Ni 96%"}, {"frequency_cm-1": 121, "symmetry": "T1u", "allowed_in": "infrared", "gruneisen_parameter": 1.8, "slope_cm-1_per_GPa": 1.4, "kinetic_energy_and_motion": "Ni 48%, As 48%"}, {"frequency_cm-1": 122, "symmetry": "T2u", "allowed_in": "neither Raman nor infrared", "gruneisen_parameter": 1.6, "slope_cm-1_per_GPa": 1.3, "kinetic_energy_and_motion": "As 80%, Ni 17%"}, {"frequency_cm-1": 125, "symmetry": "Eu", "allowed_in": "neither Raman nor infrared", "gruneisen_parameter": 1.9, "slope_cm-1_per_GPa": 1.6, "kinetic_energy_and_motion": "Ni 65%, As 35%"}, {"frequency_cm-1": 133, "symmetry": "T1u", "allowed_in": "infrared", "gruneisen_parameter": 2.1, "slope_cm-1_per_GPa": 1.9, "kinetic_energy_and_motion": "Ni 66%, As 33%"}, {"frequency_cm-1": 151, "symmetry": "T1u", "allowed_in": "infrared", "gruneisen_parameter": 1.4, "slope_cm-1_per_GPa": 1.4, "kinetic_energy_and_motion": "Ni 88%"}, {"frequency_cm-1": 153, "symmetry": "T2g", "allowed_in": "Raman", "gruneisen_parameter": 2.4, "slope_cm-1_per_GPa": 2.4, "kinetic_energy_and_motion": "Ni 99%"}, {"frequency_cm-1": 159, "symmetry": "T1u", "allowed_in": "infrared", "gruneisen_parameter": 2.5, "slope_cm-1_per_GPa": 2.7, "kinetic_energy_and_motion": "As 72%, Ni 16%; stretches Ni–As"}, {"frequency_cm-1": 161, "symmetry": "T2u", "allowed_in": "neither Raman nor infrared", "gruneisen_parameter": 3.5, "slope_cm-1_per_GPa": 3.7, "kinetic_energy_and_motion": "Ni 55%, As 44%; stretches Ni–As"}, {"frequency_cm-1": 162, "symmetry": "A2u", "allowed_in": "neither Raman nor infrared", "gruneisen_parameter": 1.7, "slope_cm-1_per_GPa": 1.8, "kinetic_energy_and_motion": "Ni 100%"}, {"frequency_cm-1": 167, "symmetry": "T2g", "allowed_in": "Raman", "gruneisen_parameter": 2.5, "slope_cm-1_per_GPa": 2.8, "kinetic_energy_and_motion": "Ni 100%"}, {"frequency_cm-1": 179, "symmetry": "Eg", "allowed_in": "Raman", "gruneisen_parameter": 1.78, "slope_cm-1_per_GPa": 2.1, "kinetic_energy_and_motion": "Mg 74%, Ni 26%"}, {"frequency_cm-1": 181, "symmetry": "T1u", "allowed_in": "infrared", "gruneisen_parameter": 1.74, "slope_cm-1_per_GPa": 2.1, "kinetic_energy_and_motion": "Mg 64%, As 22%"}, {"frequency_cm-1": 192, "symmetry": "A1g", "allowed_in": "Raman", "gruneisen_parameter": 1.33, "slope_cm-1_per_GPa": 1.7, "kinetic_energy_and_motion": "Ni 98%"}, {"frequency_cm-1": 192, "symmetry": "T1g", "allowed_in": "neither Raman nor infrared", "gruneisen_parameter": 2.41, "slope_cm-1_per_GPa": 3.1, "kinetic_energy_and_motion": "Ni 78%, Mg 22%"}, {"frequency_cm-1": 199, "symmetry": "A2u", "allowed_in": "neither Raman nor infrared", "gruneisen_parameter": 2.45, "slope_cm-1_per_GPa": 3.2, "kinetic_energy_and_motion": "Ni 98%"}, {"frequency_cm-1": 204, "symmetry": "T1u", "allowed_in": "infrared", "gruneisen_parameter": 2.18, "slope_cm-1_per_GPa": 3.0, "kinetic_energy_and_motion": "As 59%, Mg 28%"}, {"frequency_cm-1": 216, "symmetry": "A1g", "allowed_in": "Raman", "gruneisen_parameter": 1.96, "slope_cm-1_per_GPa": 2.8, "kinetic_energy_and_motion": "Mg 98%"}, {"frequency_cm-1": 221, "symmetry": "T2u", "allowed_in": "neither Raman nor infrared", "gruneisen_parameter": 2.16, "slope_cm-1_per_GPa": 3.2, "kinetic_energy_and_motion": "Mg 51%, Ni 38%"}, {"frequency_cm-1": 236, "symmetry": "Eg", "allowed_in": "Raman", "gruneisen_parameter": 2.35, "slope_cm-1_per_GPa": 3.7, "kinetic_energy_and_motion": "Ni 100%; stretches Ni–As"}, {"frequency_cm-1": 236, "symmetry": "A1g", "allowed_in": "Raman", "gruneisen_parameter": 2.27, "slope_cm-1_per_GPa": 3.6, "kinetic_energy_and_motion": "Ni 100%"}, {"frequency_cm-1": 237, "symmetry": "T2g", "allowed_in": "Raman", "gruneisen_parameter": 2.38, "slope_cm-1_per_GPa": 3.8, "kinetic_energy_and_motion": "Ni 90%"}, {"frequency_cm-1": 242, "symmetry": "T1g", "allowed_in": "neither Raman nor infrared", "gruneisen_parameter": 2.18, "slope_cm-1_per_GPa": 3.5, "kinetic_energy_and_motion": "Mg 77%, Ni 23%"}, {"frequency_cm-1": 263, "symmetry": "T1u", "allowed_in": "infrared", "gruneisen_parameter": 2.17, "slope_cm-1_per_GPa": 3.8, "kinetic_energy_and_motion": "Mg 50%, As 30%, Ni 20%; stretches Ni–As"}, {"frequency_cm-1": 266, "symmetry": "T2g", "allowed_in": "Raman", "gruneisen_parameter": 2.17, "slope_cm-1_per_GPa": 3.9, "kinetic_energy_and_motion": "Mg 85%, Ni 15%"}, {"frequency_cm-1": 267, "symmetry": "A2u", "allowed_in": "neither Raman nor infrared", "gruneisen_parameter": 2.0, "slope_cm-1_per_GPa": 3.6, "kinetic_energy_and_motion": "As 98%; stretches Ni–As"}, {"frequency_cm-1": 273, "symmetry": "T1u", "allowed_in": "infrared", "gruneisen_parameter": 2.15, "slope_cm-1_per_GPa": 3.9, "kinetic_energy_and_motion": "As 44%, Mg 29%, Ni 28%; stretches Ni–As"}, {"frequency_cm-1": 276, "symmetry": "T2u", "allowed_in": "neither Raman nor infrared", "gruneisen_parameter": 2.34, "slope_cm-1_per_GPa": 4.3, "kinetic_energy_and_motion": "Mg 44%, Ni 36%, As 20%"}, {"frequency_cm-1": 306, "symmetry": "T1u", "allowed_in": "infrared", "gruneisen_parameter": 2.28, "slope_cm-1_per_GPa": 4.7, "kinetic_energy_and_motion": "Ni 50%, As 49%; stretches Ni–As"}, {"frequency_cm-1": 306, "symmetry": "Eu", "allowed_in": "neither Raman nor infrared", "gruneisen_parameter": 2.3, "slope_cm-1_per_GPa": 4.7, "kinetic_energy_and_motion": "As 50%, Ni 50%; stretches Ni–As"}], "bulk_modulus_GPa": 150}, "ground_state": {"method": "r²SCAN", "program": "dft", "energy_above_hull_meV_per_atom": 8, "magnetic_order": "none"}, "notes_on_the_results": {"notes": ["If it's really a metal, free electrons largely hide the infrared lines.", "A separate calculation of its harmonic spectrum, by frozen waves, found no imaginary mode at its own wavevectors."]}, "run_times": {"this_property": ["r²SCAN relaxation in a fixed cell, 3 runs (29 atoms, 6×6×6 k-mesh): from 20 s (3 steps) to 26 s (4 steps) on 16 vCPUs (AMD EPYC), summing to 68 s.", "r²SCAN DFPT Γ-point phonons with their ground state, 3 runs (29 atoms, 6×6×6 k-mesh): 2.6 to 3.8 h each on 16 vCPUs (AMD EPYC), summing to 9.2 h.", "Together these used 148 vCPU-hours."]}}